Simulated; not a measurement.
{"formula": "Ti2CN", "space_group": "R-3m", "property": "plasma frequency and Fermi velocity", "method": {"name": "r²SCAN", "program": "The DFT code and BoltzTraP2 26.3.1", "known_error": "In our tests on 28 metals, its plasma frequencies missed the measured ones by 13% in the median and were mostly too high, most of all in the magnets Fe and FeSn, at 1.7 and 2.6 times the measured."}, "notes": ["BoltzTraP2 interpolated the bands from 512 irreducible k-points. The sums over the Fermi surface are at 300 K, without spin–orbit coupling. The plasma frequency is Drude's, unscreened. All electrons are taken to have one mean free path λ, which isn't calculated. Correlations that make electrons heavier are left out."], "caution": "The crystal's structure or ground state is in some doubt; see the notes after the results.", "structure": {"cell": {"a": 3.023, "c": 14.855}, "sites": [["Ti", "6c", 0, 0, 0.2508], ["C", "3a", 0, 0, 0], ["N", "3b", 0, 0, 0.5]], "relaxed_in": "r²SCAN", "starting_structure": "a calculated one from the Materials Project"}, "values": {"plasma_frequency_eV": 6.2, "rms_fermi_velocity_1e5_m_per_s": 6.57, "resistivity_times_mean_free_path_1e-16_ohm_m2": 8.79, "lowest_plasma_frequency_eV": 6.1, "highest_plasma_frequency_eV": 6.25, "resistivity_times_mean_free_path_along_best_axis_1e-16_ohm_m2": 8.72, "resistivity_times_mean_free_path_along_worst_axis_1e-16_ohm_m2": 8.93}, "ground_state": {"method": "r²SCAN", "program": "dft", "energy_above_hull_meV_per_atom": 8, "magnetic_order": "none"}, "notes_on_the_results": {"notes": ["The plasma frequency is 6.25 eV in the ab plane and 6.10 along c, with a root mean square of 6.20.", "The resistivity times λ is 8.72 × 10⁻¹⁶ Ω m² in the ab plane and 8.93 along c, with a harmonic mean of 8.79.", "The remaining notes are on the crystal's structure and ground state.", "The crystal lies 8 meV per atom above another structure of this formula, one from our own calculations in space group I4_1/amd."]}, "run_times": {"this_property": ["r²SCAN single point with band energies, 3 runs (4 atoms, 1,323 k-points): from 6 s (bands at 213 k-points) to 8 s (bands at 512 k-points) on 4 vCPUs (AMD EPYC), summing to 20 s.", "BoltzTraP2, band interpolation and Boltzmann transport, 2 runs (4 atoms, 5 bands): 9 s (213 irreducible k-points) and 9 s (512 irreducible k-points) on 4 vCPUs (AMD EPYC).", "Together these used 2.5 vCPU-minutes."]}}